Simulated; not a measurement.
{"formula": "CoRhSb2", "space_group": "P-3m1", "property": "optical response and colour of a metal", "method": {"name": "r²SCAN", "program": "dft", "known_error": "In our tests on 21 metals, its reflectance near 633 nm missed the measured one by 4 percentage points in the median, but by 19 to 28 in copper, TiN and AuAl₂, and in an earlier test by 38 in VN."}, "notes": ["The spectrum is that of independent particles, without local fields or spin–orbit coupling. The free electrons' damping isn't calculated, but taken as 0.1 eV. The transitions between bands are smeared by 0.1 eV, and their lifetimes, which would smooth peaks and dips, are left out.", "A reflectance is a flat surface's at normal incidence, and the colour is that of its mirror reflection in daylight. They and ε are means over polarisations. The film is free-standing and has that mean ε, and the sunlight is AM1.5G. The sphere is far smaller than the wavelength, and a value for a range is a mean over photon energy.", "These are the figures of the magnetic order that is given, and can change much with that order. The plasma energy and colour can be far off if the moments are false.", "The lowest plasmon is taken as the first energy at which ε₁ rises through zero with an ε₂ under 2, or under 5 if that zero is sharp. The strongest peak of energy loss can lie far higher. Over 8 eV ε₁ often grazes zero, so the plasmon can be many eV wide, and another zero could have counted. Its energy hasn't been tested against measurement.", "The remaining notes are on the crystal's structure and ground state.", "r²SCAN puts the magnetic metals Cr, Fe and Co too low in energy beside many of their compounds, so one that has been made can seem unstable, most of all where that element is among its competing phases."], "caution": "The crystal's structure or ground state is in some doubt; see the notes after the results.", "structure": {"cell": {"a": 3.915, "c": 5.392}, "sites": [["Co", "1a", 0, 0, 0], ["Rh", "1b", 0, 0, 0.5], ["Sb", "2d", "1/3", "2/3", 0.2333]], "relaxed_in": "r²SCAN", "starting_structure": "a calculated one from the Open Quantum Materials Database"}, "values": {"unscreened_plasma_energy_of_free_electrons_eV": 4.74, "polarisation_of_plasmon_and_onset": "across c", "lowest_plasmon_eV": 17.92, "interband_onset_eV": null, "reflectance_percent": {"450 nm": 40, "550 nm": 48, "633 nm": 53, "650 nm": 54}, "permittivity_at_633_nm": {"ε1": -2.9, "ε2": 15}, "interband_ε2": {"0.5 eV": 71, "0.75 eV": 42, "1 eV": 31, "1.25 eV": 21, "1.5 eV": 17, "2 eV": 14, "3 eV": 10, "5 eV": 11}, "plasmonic_quality_−ε1/ε2_at_633_nm": 0.2, "colour_CIELAB": {"L*": 75, "a*": 2, "b*": 10, "C*": 10}, "sunlight_absorbed_by_an_opaque_piece_percent": 43, "daylight_through_a_10_nm_film_percent": 35, "width_of_hyperbolic_range_eV": null, "absorption_of_a_small_sphere_in_water_um2_per_um3": {"400 to 700 nm": 18, "700 to 1350 nm": 6.5}, "mean_interband_ε2_from_800_to_2500_nm": 33}, "ground_state": {"method": "r²SCAN", "program": "dft", "energy_above_hull_meV_per_atom": 113, "magnetic_order": "antiferromagnetic"}, "notes_on_the_results": {"notes": ["The free electrons' plasma energy is 4.74 eV (5.0 across c and 4.1 along c). The plasmon is given for light polarised across c, where the crystal conducts best. That polarisation's ε₁ first rises through zero at 2.54 eV, but with an ε₂ of 11 that is too damped to count as a plasmon. The lowest zero that is sharp, or has little loss, is the plasmon at 17.92 eV.", "Up to 8 eV, the mean ε₂ of the transitions between bands has a local peak of 18 at 4.4 eV. For light polarised across c, the ε₂ of the transitions between bands is already over 1 at 0.3 eV, the lowest energy that is looked at, so no onset is given. A clear window, in which it stays under 1 just above the plasmon, is looked for only where the plasmon lies under 5 eV.", "At 633 nm, by axis, ε is −6.6 + 16i across c and 4.5 + 12i along c. Depending on the polarisation, it reflects 60% across c and 41% along c, a contrast of 19 points.", "Between 0.5 and 5 eV, a small sphere of it in water absorbs with its most prominent peak at 3.36 eV, where its cross-section for each volume is 23 μm² per μm³ and ε is 2.7 + 11i for the polarisation that absorbs most. By 5 eV that cross-section has risen further, to 48. The sphere's plasmon needs ε₁ near −3.5 and a small ε₂.", "From 1.41 eV to 2.58 eV, ε₁ is negative for one polarisation and positive for another, and that is the widest of several such stretches. But to count as hyperbolic it has to be larger in size than ε₂ in both, and no such range is 0.05 eV wide. Within that stretch it comes nearest at 1.96 eV, where ε is −6.6 + 16i across c and 4.5 + 12i along c.", "The order of its spins splits polarisations that the structure makes alike, so its contrast between polarisations and any hyperbolic range may owe something to that order, and aren't given as values.", "The remaining notes are on the crystal's structure and ground state.", "Only some starts reach its moments, and DFT often gives such a metal moments that the real one lacks, so this one's may not be real."]}, "run_times": {"this_property": ["r²SCAN single point with independent-particle optics (8 atoms, 1,950 k-points, 129 bands, k·p interpolation between the k-points, spin-polarised): 5.6 min on 16 vCPUs (AMD EPYC)."]}}